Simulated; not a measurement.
{"formula": "Ag2MgSiS4", "space_group": "I-4", "property": "Seebeck coefficient against doping and temperature", "of": {"carriers": "electrons"}, "method": {"name": "Boltzmann equation at a constant relaxation time, on r²SCAN's bands with spin–orbit coupling", "program": "The DFT code and BoltzTraP2 26.3.1"}, "notes": ["BoltzTraP2 interpolated the bands from 201 k-points that symmetry leaves distinct, and misses further points near the edges by about 2 meV.", "Each mass is that of one parabolic band with as many electrons and the same conductivity or Seebeck coefficient.", "The values without an axis are for grains of all orientations side by side.", "While one sign of carrier conducts, the coefficient depends on how the relaxation time changes with energy, and not on its length. The second set of values has scattering in proportion to the density of states, which in doped crystals missed measurements by more, nearly always falling short, and sometimes had the wrong sign.", "The highest power factor is sought among the dopings of 10¹⁷ to 10²¹ per cm³ that give the coefficient the carriers' own sign, and leave the Fermi level within 0.5 eV of the gap.", "Doping only moves the Fermi level in the static crystal's bands, which is crude at 10²¹ per cm³. Phonon drag and polarons are left out, and whether the crystal can be so doped or so heated isn't calculated.", "The remaining notes are on the crystal's structure and ground state.", "r²SCAN puts Cu's and Ag's filled d levels too high, so such a compound's gap is typically 0.6 to 1.1 eV too narrow, and can close."], "caution": "Some of these results are doubtful; see the notes after them.", "values": {"net_doping_per_cm3": [1e+18, 1e+19, 1e+20, 1e+21], "seebeck_coefficient_microvolt_per_K": {"300 K": [-319, -140, -38, null], "600 K": [-410, -219, -74, null], "900 K": [-464, -270, -108, null]}, "seebeck_coefficient_with_scattering_by_density_of_states_microvolt_per_K": {"300 K": [-268, -101, -17, null], "600 K": [-357, -170, -37, null], "900 K": [-408, -216, -59, null]}, "seebeck_coefficient_by_axis_microvolt_per_K": {"a": {"300 K": [-319, -140, -38, null], "600 K": [-410, -219, -74, null], "900 K": [-464, -270, -107, null]}, "c": {"300 K": [-319, -140, -38, null], "600 K": [-409, -219, -75, null], "900 K": [-465, -271, -108, null]}}, "conductivity_over_relaxation_time_1e18_per_ohm_m_s": {"300 K": [0.11, 1.0, 8.8, null], "600 K": [0.1, 0.99, 8.6, null], "900 K": [0.095, 0.94, 8.3, null]}, "conductivity_over_relaxation_time_by_axis_1e18_per_ohm_m_s": {"a": {"300 K": [0.11, 1.1, 9.1, null], "600 K": [0.1, 1.0, 8.8, null], "900 K": [0.097, 0.96, 8.5, null]}, "c": {"300 K": [0.1, 0.99, 8.4, null], "600 K": [0.096, 0.94, 8.2, null], "900 K": [0.091, 0.9, 8.0, null]}}, "fermi_level_above_the_conduction_band_bottom_eV": {"300 K": [-0.03, 0.06, 0.28, null], "600 K": [-0.11, 0.02, 0.27, null], "900 K": [-0.23, -0.03, 0.25, null]}, "conductivity_mass_in_electron_masses": {"300 K": [0.26, 0.27, 0.32, null], "600 K": [0.28, 0.28, 0.33, null], "900 K": [0.3, 0.3, 0.34, null]}, "seebeck_mass_in_electron_masses": {"300 K": [0.26, 0.26, 0.27, null], "600 K": [0.26, 0.26, 0.28, null], "900 K": [0.27, 0.27, 0.28, null]}, "highest_power_factor_over_relaxation_time_1e10_W_per_m_K2_s": {"300 K": 2.0, "600 K": 5.6, "900 K": 9.9}, "doping_at_that_power_factor_per_cm3": {"300 K": 1e+19, "600 K": 3e+19, "900 K": 6e+19}, "seebeck_coefficient_at_that_power_factor_microvolt_per_K": {"300 K": -135, "600 K": -136, "900 K": -137}, "gap_of_these_bands_eV": 2.24}, "structure": {"cell": {"a": 5.714, "c": 10.617}, "sites": [["Ag", "2a", 0, 0, 0], ["Ag", "2c", 0, 0.5, 0.25], ["Mg", "2b", 0, 0, 0.5], ["Si", "2d", 0, 0.5, 0.75], ["S", "8g", 0.2088, 0.276, 0.6348]], "relaxed_in": "r²SCAN", "starting_structure": "a calculated one from the Alexandria database"}, "ground_state": {"method": "r²SCAN", "program": "dft", "energy_above_hull_meV_per_atom": 6, "magnetic_order": "none"}, "notes_on_the_results": {"notes": ["The bands have a gap of 2.24 eV, against a gap of 2.26 eV without spin–orbit coupling.", "Within 0.3 eV of their bottom, the conduction bands have minima at Γ (one valley).", "A null Seebeck coefficient at one doping is where the Fermi level would lie over 0.5 eV beyond the gap, which wasn't calculated."], "on_the_method": {"known_error": "In our only tests with gaps over 1 eV in r²SCAN, on three oxides and TiCoSb, whose gaps reach 2.2 eV, it fell short of all 14 measured coefficients, typically by a third."}}, "run_times": {"this_property": ["r²SCAN+SOC single point with band energies, 3 runs (8 atoms, 4×4×4 k-mesh): from 9 s (bands at 24 k-points) to 34 s (bands at 178 k-points) on 16 vCPUs (AMD EPYC), summing to 55 s.", "BoltzTraP2, band interpolation and Boltzmann transport (8 atoms, 14 bands, 201 irreducible k-points): 5 s on 4 vCPUs (AMD EPYC).", "BoltzTraP2, band interpolation and search for valleys (8 atoms, 14 bands, 201 irreducible k-points): 3 s on 4 vCPUs (AMD EPYC).", "Together these used 15 vCPU-minutes."]}}